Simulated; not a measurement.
{"formula": "CaMnN3", "space_group": "Cmcm", "property": "magnetic ground state among collinear orders", "method": {"name": "r²SCAN", "program": "dft", "known_error": "On metals of V to Ni other than oxides and halides in our tests, it told rightly whether a magnet has a net moment or is an antiferromagnet in 82 of 96, made strong magnets' net moments 14% too large on average, and gave moments to 13 of 22 that have no magnetic order. Its competing phases and elements may have used any of our builds. Put on one zero, their energies agreed within 0.13 meV per atom in nine of ten, but about one magnetic run in fifty ended in another state."}, "notes": ["The moments are spins alone, and a site's is that within a sphere whose radius is about 0.4 of its atom's shortest bond.", "A label such as N2 counts that element's sites, in the structure's order.", "Plain r²SCAN's moments in the antiferromagnetic metals that we tested were about right where the measured ones are large, but 1 to 2 μB too high where those are about 2 μB or less. Plain r²SCAN also gives moments, small or large, to many metals that have no magnetic order."], "caution": "Some of these results are doubtful; see the notes after them.", "structure": {"cell": {"a": 3.996, "b": 11.391, "c": 5.539}, "sites": [["Ca", "4c", 0, 0.3782, 0.25], ["Mn", "4c", 0, 0.0954, 0.25], ["N", "4a", 0, 0, 0], ["N", "8g", 0.1565, 0.6992, 0.25]], "relaxed_in": "r²SCAN", "starting_structure": "a calculated one from the Alexandria database"}, "values": {"magnetic_order": "antiferromagnetic", "kind_of_order_is_decided_in_this_method": true, "net_moment_μB_per_formula_unit": 0.0, "site_moments_μB": {"Mn": [1.54, -1.54], "N2": [0.07, -0.07]}, "list_of_orders": [{"order": "the ground state's order (spins opposed in all of the Mn–Mn pairs at 3.52 Å, none at 4.00 Å and all at 4.91 Å)", "energy_meV_per_magnetic_atom": -170}, {"order": "spins opposed in all of the Mn–Mn pairs at 3.52 Å, none at 4.00 Å and none at 4.91 Å", "energy_meV_per_magnetic_atom": -168}, {"order": "spins opposed in all of the Mn–Mn pairs at 3.52 Å, all at 4.00 Å and half at 4.91 Å (1.0 μB on Mn)", "energy_meV_per_magnetic_atom": -61}, {"order": "spins opposed in none of the Mn–Mn pairs at 3.52 Å, none at 4.00 Å and all at 4.91 Å (1.9 μB on Mn)", "energy_meV_per_magnetic_atom": -17.7}, {"order": "parallel spins (1.9 μB on Mn)", "energy_meV_per_magnetic_atom": 0}]}, "ground_state": {"method": "r²SCAN", "program": "dft", "energy_above_hull_meV_per_atom": 159}, "notes_on_the_results": {"notes": ["By their coarse meshes of k-points, the list's energies can be several meV off.", "Spins are opposed in all of the Mn–Mn pairs at 3.52 Å and in none at 4.00 Å. The spins form alternating (001) layers, 2.8 Å apart. The pairs that N bridges at over 140° are Mn–N–Mn at 3.52 Å (180°), all opposed.", "This is the lowest state found from 21 collinear starts. The list's distances and energies, per Mn, are from rougher runs with fewer k-points, on one structure close to the final one. With the two compared states relaxed and with the full k-points, this state lies 113 meV per Mn below parallel spins.", "Without a U, r²SCAN may turn an insulating nitride with moments into a metal: in our tests HSE06 opened a gap of over 0.3 eV in 12 of 40 such metals."]}}